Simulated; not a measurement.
{"formula": "Ta5Nb4Fe", "space_group": "P4/mmm", "property": "magnetic ground state among collinear orders", "method": {"name": "r²SCAN", "program": "dft", "known_error": "On metals of V to Ni other than oxides and halides in our tests, it told rightly whether a magnet has a net moment or is an antiferromagnet in 82 of 96, made strong magnets' net moments 14% too large on average, and gave moments to 13 of 22 that have no magnetic order. Its competing phases and elements may have used any of our builds. Put on one zero, their energies agreed within 0.13 meV per atom in nine of ten, but about one magnetic run in fifty ended in another state."}, "notes": ["The moments are spins alone, and a site's is that within a sphere whose radius is about 0.4 of its atom's shortest bond.", "A label such as Ta3 counts that element's sites, in the structure's order.", "The values with spin–orbit coupling rest on a further run, with no atom moved and the spins started along c. All the others leave it out.", "r²SCAN puts the magnetic metals Cr, Fe and Co too low in energy beside many of their compounds, so one that has been made can seem unstable, most of all where that element is among its competing phases.", "Plain r²SCAN's moments in the antiferromagnetic metals that we tested were about right where the measured ones are large, but 1 to 2 μB too high where those are about 2 μB or less. Plain r²SCAN also gives moments, small or large, to many metals that have no magnetic order."], "caution": "Some of these results are doubtful; see the notes after them.", "structure": {"cell": {"a": 3.256, "c": 16.347}, "sites": [["Ta", "1a", 0, 0, 0], ["Ta", "2g", 0, 0, 0.2067], ["Ta", "2g", 0, 0, 0.4095], ["Nb", "2h", 0.5, 0.5, 0.1026], ["Nb", "2h", 0.5, 0.5, 0.3071], ["Fe", "1d", 0.5, 0.5, 0.5]], "relaxed_in": "r²SCAN", "starting_structure": "a calculated one from the Alexandria database"}, "values": {"magnetic_order": "antiferromagnetic", "kind_of_order_is_decided_in_this_method": false, "net_moment_μB_per_formula_unit": 0.0, "site_moments_μB": {"Ta3": [0.28, -0.28], "Fe": [1.95, -1.95]}, "with_spin_orbit": {"sizes_of_spin_moments_μB": {"Ta": {"from": 0.0, "to": 0.27}, "Fe": 1.94}}, "without_it_on_the_same_k_points": {"sizes_of_spin_moments_μB": {"Ta": {"from": 0.0, "to": 0.28}, "Fe": 1.93}}, "list_of_orders": [{"order": "spins opposed in none of the Fe–Fe pairs at 3.26 Å and half at 16.35 Å", "energy_meV_per_magnetic_atom": -1.3}, {"order": "the ground state's order (spins opposed in none of the Fe–Fe pairs at 3.26 Å and all at 16.35 Å)", "energy_meV_per_magnetic_atom": -0.8}, {"order": "parallel spins", "energy_meV_per_magnetic_atom": 0}, {"order": "spins opposed in 1/4 of the Fe–Fe pairs at 3.26 Å and none at 16.35 Å", "energy_meV_per_magnetic_atom": 46}, {"order": "spins opposed in all of the Fe–Fe pairs at 3.26 Å and none at 16.35 Å", "energy_meV_per_magnetic_atom": 162}]}, "ground_state": {"method": "r²SCAN", "program": "dft", "energy_above_hull_meV_per_atom": 38}, "notes_on_the_results": {"notes": ["By their coarse meshes of k-points, the list's energies can be several meV off.", "The magnetic order is undecided, since the lowest states are too close to rank with confidence. One of them has a net moment of 0.9 μB per formula unit, and the values are for another. Spins are parallel out to 16.28 Å, and opposed in all of the Fe–Fe pairs at 16.35 Å and in none at 16.60 Å. The spins form alternating (001) layers, 16.3 Å apart.", "This is the lowest state found from 14 collinear starts. The list's distances and energies, per Fe, are from rougher runs with fewer k-points, on the structure relaxed from parallel spins. With the full k-points, and relaxed only where that promised a gain, this state lies 1.8 meV per Fe below parallel spins. Relaxing this order promised next to no gain, so its structure is the one to which the parallel start relaxed. The order that is lowest in the list ends 0.5 meV per Fe above this one. The list leaves out further states, from +75 up."]}}